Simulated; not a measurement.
{"formula": "Cs2VBr4F2", "space_group": "C2/m", "property": "relaxed structure and formation energy", "method": {"name": "r²SCAN+U+rVV10 (U = 1 eV on V)", "program": "dft", "known_error": "On oxides and halides with a U in our tests, it missed measured formation enthalpies by 0.03 eV per atom and volumes by 2% on average. Its competing phases and elements may have used any of our builds. Put on one zero, their energies agreed within 0.13 meV per atom in nine of ten, but about one magnetic run in fifty ended in another state."}, "notes": ["A learned potential took the relaxation's first steps, and DFT finished it. No distortion of lower symmetry was looked for, except any that an order of spins or orbitals brings, so the crystal may be unstable against one.", "The hull is built from a list of measured and predicted phases of these elements, in the same method. Most of those were relaxed by a learned potential and then loosely by DFT, which in a few left the potential's cell as it was.", "The energies of the metals with a U, and of O₂, F₂ and Cl₂, each have a shift that is fitted to measured formation enthalpies.", "In our tests on fluorides of Cr and Co, the method favoured the metal's higher valence by about 0.2 eV per metal atom, which bears on the energy above the hull.", "The formation energy is relative to bcc Cs, V's fitted energy, solid Br₂ and F₂'s fitted energy.", "Our list of phases has no other structure of this formula, so none was compared.", "Its gap is called direct or indirect in the zone of the magnetic cell, which is twice as large as the crystal's primitive cell and folds its bands.", "In our tests on five chlorides and bromides, the gap in r²SCAN with a U was up to 1.5 eV too narrow. We have tested no fluoride, whose gap may be several eV too narrow.", "r²SCAN+U+rVV10 can choose the wrong magnetic order, or give one to a crystal that really has none.", "A U can give moments to a compound with one d electron that really has none, as it does the metal SrVO₃, and VO₂, whose ions really pair."], "caution": "Some of these results are doubtful; see the notes after them.", "values": {"formation_energy_eV_per_atom": -2.019, "energy_above_hull_meV_per_atom": 32, "band_gap_eV": 1.36, "gap_is_direct": false, "least_direct_gap_eV": 1.38, "density_g_per_cm3": 4.27, "volume_Å3_per_atom": 29.11, "magnetic_order": "antiferromagnetic", "kind_of_order_is_decided_in_this_method": false, "net_moment_μB_per_formula_unit": 0.0, "dimensions_of_bonding": 3, "is_polar": false, "nearest_neighbours_Å": {"V–F": 1.78, "V–Br": 2.52, "Cs–F": 3.15}, "neighbours": {"Cs": "3 F (1 at 3.15 and 2 at 3.83 Å) and 8 Br at 3.62 to 3.69 Å", "V": "2 F at 1.78 Å (180° apart) and 4 Br at 2.52 Å [VF₂Br₄ octahedron]", "Br": "1 V at 2.52 Å and 4 Cs at 3.62 to 3.69 Å", "F": "1 V at 1.78 Å and 3 Cs (1 at 3.15 and 2 at 3.83 Å)"}, "lowest_mixture_of_other_formulas": [{"formula": "VF3", "space_group": "R-3c", "share_of_atoms": 0.296, "formation_energy_eV_per_atom": -3.189}, {"formula": "Cs3V2Br9", "space_group": "P6_3/mmc", "share_of_atoms": 0.259, "formation_energy_eV_per_atom": -1.555, "structure_is_by_analogy": true}, {"formula": "CsBr", "space_group": "Pm-3m", "share_of_atoms": 0.222, "formation_energy_eV_per_atom": -2.06, "structure_is_from": "the Materials Project"}, {"formula": "CsBr3", "space_group": "Pnma", "share_of_atoms": 0.222, "formation_energy_eV_per_atom": -1.102, "structure_is_from": "the Materials Project"}], "energy_above_that_mixture_meV_per_atom": 32}, "structure": {"cell": {"a": 12.028, "b": 7.513, "c": 5.944, "beta": 102.71}, "sites": [["Cs", "4i", 0.3302, 0, 0.6609], ["V", "2a", 0, 0, 0], ["Br", "8j", 0.0945, 0.2384, 0.8101], ["F", "4i", 0.119, 0, 0.239]], "relaxed_in": "r²SCAN+U+rVV10 (U = 1 eV on V)", "before_relaxation": {"source": "a calculated one from the Alexandria database", "space_group": "C2/m", "cell": {"a": 12.386, "b": 7.782, "c": 6.207, "beta": 101.68}, "sites": [["Cs", "4i", 0.3309, 0, 0.6764], ["V", "2a", 0, 0, 0], ["Br", "8j", 0.092, 0.2344, 0.8123], ["F", "4i", 0.1179, 0, 0.2288]]}}, "notes_on_the_results": {"notes": ["The lowest orders that were compared lie within 1 meV per magnetic atom of each other, so in this method the crystal would order only below about 10 K, if at all, unless other pairs of spins couple more strongly.", "The magnetic order is undecided, since the lowest states are too close to rank with confidence.", "Occupations of the d shells' natural orbitals, out of 1 for each spin, with U = 1 eV on V: V, majority 0.99, 0.38, 0.35, 0.21 × 2 and minority 0.36, 0.30, 0.16 × 2, 0.10.", "The electrons with a U may settle in several states, and this is the lowest that a search found in this cell."]}, "run_times": {"relaxation_and_ground_state": ["The learned potential PET-OMat, first guess at the structure, which DFT may not use (9 atoms): 9 s on 4 vCPUs (Intel Xeon).", "r²SCAN+U+rVV10 single point, 7 runs (9 atoms): from 14 s (36 k-points, spin-polarised, light settings) to 43 s (36 k-points, spin-polarised) on 4 vCPUs (Intel Xeon), summing to 2.7 min.", "r²SCAN+U+rVV10 single point, 10 runs (spin-polarised): from 7 s (18 atoms, 18 k-points, light settings) to 30 s (18 atoms, 120 k-points) on 16 vCPUs, summing to 2.2 min.", "r²SCAN+U+rVV10 search for the lowest filling of the orbitals, 2 runs (spin-polarised, light settings): 48 s (9 atoms, 8 k-points) and 79 s (18 atoms, 6 k-points) on 4 vCPUs (Intel Xeon).", "r²SCAN+U+rVV10 relaxation (9 atoms, 36 k-points, spin-polarised, 6 steps): 9 s on 16 vCPUs (AMD EPYC).", "r²SCAN+U+rVV10 single point with band energies, 3 runs (18 atoms, 120 k-points, spin-polarised): from 41 s (bands at 15 k-points) to 2.3 min (bands at 61 k-points) on 16 vCPUs (Intel Xeon), summing to 3.9 min.", "Together these used 2.0 vCPU-hours."]}}